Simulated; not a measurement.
{"material": "amorphous Ta₀.₈La₀.₂O₁.₉₇N₀.₂₂ on monolayer WSe₂", "family": "amorphous insulators on monolayer channels", "design": {"channel": "WSe2", "host": "Ta", "guest": "La", "share": 0.2, "nitrogen": 0.1}, "what": "one periodic stack of amorphous Ta₀.₈La₀.₂O₁.₉₇N₀.₂₂ and monolayer WSe₂, with two interfaces", "formula": "La7Ta29W12H8N8O75Se24", "method": "A stack is periodic, with one perfect trigonal prismatic sheet of 12 formula units between the two faces of a film of the insulator. The film was melted and quenched alone by the learned potential PET-MAD, with every mass set to 25 u, and four hydrogens on each face, which extra anions balance (two H₂O in an oxide). Restraints kept it within 21 Å, the anions apart, and each hydrogen on an anion near its face. That potential, with D3's dispersion, laid the sheet on the film and set the stack's height. Then r²SCAN+rVV10 relaxed its atoms for up to about eight steps at Γ, and r²SCAN at one other k-point lined up the sheet and the film's middle by the potentials at their atoms. The insulator's edges are medians over 6 cells of the glass alone, which PET-MAD quenched and r²SCAN relaxed. They are from PBE0 with 1/ε∞ of exact exchange, in one snapshot of PET-MAD's zero-point and 300 K vibrations. The sheet is cut from the 2H crystal, as r²SCAN+rVV10 relaxes that. Its edges are the free sheet's in HSE06, each moved as spin–orbit coupling moves r²SCAN's. The code is our DFT code, but for the crystal, the spin–orbit shifts and the glass's ε∞, which are VASP's.", "check_against_measurements": {"summary": "This method failed its check, against 20 barriers for holes by photoemission on MoS₂ and WS₂ of one or more layers. A change of insulator was 1.31 eV off (root mean square), where 0.5 was allowed and predicting no change gives 1.28. The values were 1.0 eV off, and the worst, one each of TiO₂ and ZnO, 2.5 eV. Three changes of channel on silica were 0.95 eV off, against 0.57. Six conduction edges by internal photoemission were from 0.4 eV too low to 1.4 eV too high. These figures are from before hydrogen was tethered to the anions in the melt. The channel's gap, which the barrier for electrons subtracts, is unchecked, as are the density, the permittivity and the bonds.", "properties": {}}, "caveats": ["The barriers rest on the dipoles of the film's faces, which the potential and the assumed amount of hydrogen set, and the standard errors leave that out. The potential feels no long-range field, and nothing keeps a film unpolarised. So a stack's barriers are for the film's middle, between faces whose own can differ by 2 eV. An insulator that is grown on a sheet may meet it quite differently, and its screening of the sheet's gap isn't included.", "A stack has a gap if r²SCAN gives it over 0.3 eV at its one k-point. The others are averaged in, and the mean is unsound if they are the majority.", "By our own rule, a cell is partly crystallised if its cations' strongest Bragg peak is over half a perfect crystal's. Glassy ones have 0.15 to 0.4 of it, and some lie between.", "The hybrid's gaps of these glasses can miss those of real films by about 2 eV either way. Silica's is 9.9 eV against a measured 8.9 (Afanas'ev and Stesmans, 2000).", "The quick quench leaves defects in some films, such as molecules of water, or silicon with under four anions."], "this_stack": {"electron_barrier_ev": 0.901, "hole_barrier_ev": 2.231, "r2scan_gap_at_one_k_point_ev": 2.271}, "mean_of_all_stacks": {"electron_barrier_ev": 0.647, "hole_barrier_ev": 2.483, "percent_with_a_gap": 100.0}, "partly_crystallised": false, "strongest_bragg_peak_of_the_cations": 0.293, "closest_pair_across_without_hydrogen": {"atoms": "Se–O", "angstrom": 3.12}, "hydrogens_on_no_anion": 0, "oxygens_with_two_or_more_hydrogens": 1, "quench_ps": 14.1, "structure_from_learned_potential": {"lattice_angstrom": [[11.424, 0.0, 0.0], [-5.712, 9.894, 0.0], [0.0, 0.0, 26.659]], "sites_fractional": [["W", 0.1685, 0.6721, 0.0613], ["Se", 0.8354, 0.3394, 0.9984], ["Se", 0.8345, 0.3389, 0.1234], ["W", 0.3338, 0.0049, 0.0608], ["Se", 0.0021, 0.6723, 0.9993], ["Se", 0.0011, 0.6722, 0.1236], ["W", 0.1683, 0.1731, 0.0612], ["Se", 0.8335, 0.8391, 0.9999], ["Se", 0.8346, 0.8388, 0.1238], ["W", 0.3343, 0.5058, 0.0609], ["Se", 0.0012, 0.172, 0.9987], ["Se", 0.0019, 0.1727, 0.1237], ["W", 0.5009, 0.8389, 0.0614], ["Se", 0.1679, 0.506, 0.9984], ["Se", 0.1681, 0.5055, 0.1236], ["W", 0.5015, 0.3417, 0.0602], ["Se", 0.1681, 0.006, 0.9993], ["Se", 0.1683, 0.0062, 0.1236], ["W", 0.6669, 0.6718, 0.0614], ["Se", 0.3338, 0.3394, 0.9981], ["Se", 0.3353, 0.34, 0.1233], ["W", 0.8347, 0.0063, 0.0616], ["Se", 0.5012, 0.6728, 0.9986], ["Se", 0.5003, 0.6718, 0.1236], ["W", 0.6695, 0.1727, 0.0606], ["Se", 0.3347, 0.8388, 0.9987], ["Se", 0.3344, 0.8394, 0.1237], ["W", 0.8345, 0.5055, 0.0611], ["Se", 0.5015, 0.1724, 0.9984], ["Se", 0.5013, 0.1747, 0.121], ["W", 0.0016, 0.8392, 0.0615], ["Se", 0.6692, 0.5073, 0.9982], ["Se", 0.6677, 0.5057, 0.1233], ["W", 0.0016, 0.3391, 0.0611], ["Se", 0.668, 0.0051, 0.9986], ["Se", 0.6679, 0.0059, 0.1238], ["La", 0.6862, 0.0228, 0.276], ["O", 0.0358, 0.1747, 0.4378], ["O", 0.3051, 0.9754, 0.4704], ["N", 0.3689, 0.7843, 0.3978], ["O", 0.4843, 0.7236, 0.5923], ["N", 0.4104, 0.1445, 0.6457], ["La", 0.7217, 0.4583, 0.6665], ["Ta", 0.1914, 0.331, 0.4571], ["O", 0.258, 0.0928, 0.5554], ["O", 0.9989, 0.8458, 0.9099], ["Ta", 0.5457, 0.1605, 0.3855], ["O", 0.7221, 0.3908, 0.5769], ["O", 0.1074, 0.284, 0.5329], ["Ta", 0.0229, 0.5124, 0.7317], ["O", 0.2705, 0.2132, 0.4696], ["O", 0.5328, 0.0804, 0.2273], ["Ta", 0.6574, 0.7183, 0.6122], ["O", 0.2215, 0.0071, 0.8599], ["N", 0.9018, 0.3772, 0.78], ["O", 0.834, 0.3605, 0.491], ["O", 0.6148, 0.8122, 0.7411], ["Ta", 0.0982, 0.3389, 0.5938], ["O", 0.6616, 0.3641, 0.3559], ["N", 0.6733, 0.1155, 0.6112], ["Ta", 0.5712, 0.9485, 0.7395], ["O", 0.9124, 0.3431, 0.3917], ["Ta", 0.0311, 0.9338, 0.8459], ["Ta", 0.4754, 0.0439, 0.6095], ["O", 0.4109, 0.6305, 0.794], ["N", 0.3761, 0.0444, 0.3543], ["N", 0.5245, 0.1274, 0.5411], ["O", 0.7612, 0.0984, 0.5075], ["O", 0.3991, 0.8497, 0.7713], ["O", 0.4235, 0.4308, 0.7526], ["Ta", 0.8175, 0.211, 0.6566], ["Ta", 0.5442, 0.422, 0.8021], ["O", 0.7685, 0.8732, 0.2742], ["O", 0.9185, 0.4197, 0.6716], ["Ta", 0.3223, 0.8624, 0.3369], ["O", 0.2021, 0.5359, 0.5969], ["O", 0.6616, 0.6173, 0.7663], ["Ta", 0.9998, 0.7067, 0.3398], ["Ta", 0.8372, 0.8693, 0.3366], ["O", 0.2407, 0.3067, 0.621], ["O", 0.5849, 0.0593, 0.4267], ["O", 0.7501, 0.5471, 0.4791], ["O", 0.2666, 0.365, 0.3956], ["La", 0.6614, 0.551, 0.3988], ["O", 0.3373, 0.7443, 0.5043], ["O", 0.0242, 0.1165, 0.7406], ["O", 0.911, 0.3049, 0.5865], ["O", 0.3354, 0.8556, 0.5996], ["O", 0.1682, 0.6846, 0.6762], ["O", 0.8992, 0.616, 0.7278], ["O", 0.6944, 0.2363, 0.7014], ["O", 0.6381, 0.3889, 0.7485], ["O", 0.6596, 0.92, 0.3542], ["O", 0.8473, 0.7815, 0.8307], ["O", 0.9383, 0.5386, 0.3002], ["O", 0.6966, 0.172, 0.3413], ["N", 0.6615, 0.0866, 0.7894], ["O", 0.282, 0.2355, 0.2988], ["O", 0.3848, 0.6455, 0.6866], ["O", 0.7452, 0.7948, 0.4006], ["Ta", 0.3042, 0.696, 0.6347], ["O", 0.1679, 0.4943, 0.8415], ["O", 0.137, 0.6745, 0.7757], ["O", 0.5004, 0.6126, 0.367], ["O", 0.6059, 0.6397, 0.5417], ["O", 0.1594, 0.775, 0.2973], ["O", 0.0543, 0.8757, 0.7776], ["O", 0.3799, 0.0859, 0.77], ["O", 0.0771, 0.6624, 0.477], ["O", 0.5916, 0.6086, 0.6694], ["Ta", 0.4486, 0.668, 0.5189], ["O", 0.7576, 0.6243, 0.6005], ["O", 0.474, 0.9458, 0.6794], ["Ta", 0.8583, 0.7367, 0.7617], ["Ta", 0.2539, 0.7992, 0.4531], ["Ta", 0.9507, 0.0249, 0.6833], ["O", 0.1093, 0.4521, 0.4562], ["Ta", 0.728, 0.2121, 0.5435], ["La", 0.2377, 0.8982, 0.7219], ["Ta", 0.5391, 0.7721, 0.3937], ["O", 0.1364, 0.4443, 0.7333], ["O", 0.3813, 0.2868, 0.836], ["Ta", 0.828, 0.3757, 0.3367], ["La", 0.1767, 0.1326, 0.3653], ["O", 0.931, 0.0564, 0.3495], ["Ta", 0.3923, 0.1671, 0.4991], ["O", 0.4948, 0.3533, 0.5293], ["O", 0.3161, 0.7673, 0.8748], ["O", 0.0211, 0.8905, 0.3361], ["O", 0.4503, 0.8795, 0.2912], ["O", 0.1441, 0.785, 0.3915], ["Ta", 0.6686, 0.4979, 0.5398], ["Ta", 0.9675, 0.4839, 0.4501], ["O", 0.0165, 0.0835, 0.8488], ["La", 0.8146, 0.0999, 0.4202], ["Ta", 0.2528, 0.1452, 0.6211], ["Ta", 0.273, 0.6644, 0.8161], ["Ta", 0.3964, 0.1255, 0.8358], ["La", 0.0605, 0.2835, 0.8001], ["O", 0.5068, 0.2501, 0.4383], ["O", 0.7768, 0.0576, 0.6973], ["Ta", 0.4945, 0.6173, 0.734], ["O", 0.6188, 0.5365, 0.8586], ["O", 0.7883, 0.8892, 0.624], ["O", 0.4779, 0.0347, 0.8717], ["O", 0.849, 0.2917, 0.2731], ["O", 0.561, 0.7635, 0.4649], ["Ta", 0.7096, 0.2661, 0.7743], ["O", 0.5972, 0.2837, 0.8297], ["O", 0.3468, 0.496, 0.4986], ["O", 0.8139, 0.674, 0.3325], ["O", 0.907, 0.5572, 0.3932], ["O", 0.8518, 0.8426, 0.7125], ["N", 0.1038, 0.0128, 0.6583], ["O", 0.9867, 0.1941, 0.6452], ["H", 0.444, 0.0066, 0.2357], ["H", 0.3339, 0.3291, 0.2898], ["H", 0.9098, 0.3589, 0.2497], ["H", 0.5244, 0.1253, 0.1976], ["H", 0.5609, 0.0492, 0.8554], ["H", 0.9086, 0.7737, 0.9164], ["H", 0.3768, 0.8665, 0.8758], ["H", 0.6877, 0.631, 0.8547]]}, "structure_after_r2scan": {"lattice_angstrom": [[11.424, 0.0, 0.0], [-5.712, 9.894, 0.0], [0.0, 0.0, 26.659]], "sites_fractional": [["W", 0.1757, 0.6996, 0.0722], ["Se", 0.8424, 0.3667, 0.0094], ["Se", 0.8423, 0.3667, 0.1349], ["W", 0.3409, 0.0321, 0.0718], ["Se", 0.0087, 0.6994, 0.01], ["Se", 0.0086, 0.6996, 0.1349], ["W", 0.1761, 0.1997, 0.0722], ["Se", 0.8417, 0.8668, 0.01], ["Se", 0.8424, 0.8663, 0.1352], ["W", 0.3415, 0.533, 0.0721], ["Se", 0.0087, 0.1994, 0.0097], ["Se", 0.0095, 0.2001, 0.1349], ["W", 0.508, 0.8663, 0.0723], ["Se", 0.1752, 0.5331, 0.0093], ["Se", 0.1752, 0.533, 0.135], ["W", 0.5089, 0.3691, 0.0713], ["Se", 0.1752, 0.033, 0.0093], ["Se", 0.1757, 0.0331, 0.1351], ["W", 0.6755, 0.7003, 0.0724], ["Se", 0.3412, 0.3668, 0.009], ["Se", 0.3424, 0.367, 0.1346], ["W", 0.8422, 0.0329, 0.0725], ["Se", 0.5086, 0.7001, 0.0096], ["Se", 0.5082, 0.6996, 0.135], ["W", 0.6765, 0.2003, 0.0719], ["Se", 0.3418, 0.866, 0.0092], ["Se", 0.3412, 0.8662, 0.1349], ["W", 0.8415, 0.5328, 0.0723], ["Se", 0.5088, 0.2002, 0.0093], ["Se", 0.5087, 0.2026, 0.1326], ["W", 0.009, 0.8669, 0.0723], ["Se", 0.6765, 0.5351, 0.0091], ["Se", 0.6751, 0.5334, 0.1349], ["W", 0.0089, 0.3667, 0.0722], ["Se", 0.6754, 0.0326, 0.0097], ["Se", 0.6756, 0.0332, 0.1351], ["La", 0.6678, 0.0026, 0.2723], ["O", 0.0547, 0.1825, 0.4283], ["O", 0.2862, 0.9605, 0.4685], ["N", 0.3528, 0.7785, 0.3997], ["O", 0.4914, 0.7265, 0.5879], ["N", 0.4134, 0.1405, 0.6474], ["La", 0.7347, 0.46, 0.6602], ["Ta", 0.2105, 0.3286, 0.4538], ["O", 0.2721, 0.055, 0.5608], ["O", 0.9985, 0.8683, 0.9138], ["Ta", 0.5323, 0.1479, 0.3809], ["O", 0.7286, 0.3865, 0.5655], ["O", 0.1122, 0.313, 0.5246], ["Ta", 0.0321, 0.5117, 0.7271], ["O", 0.2528, 0.1994, 0.4856], ["O", 0.5079, 0.0793, 0.2373], ["Ta", 0.6604, 0.7135, 0.6071], ["O", 0.2292, 0.0049, 0.8579], ["N", 0.9081, 0.3731, 0.7743], ["O", 0.845, 0.3346, 0.4825], ["O", 0.6247, 0.8146, 0.7408], ["Ta", 0.1036, 0.3413, 0.5895], ["O", 0.6513, 0.3497, 0.3575], ["N", 0.6664, 0.1154, 0.6076], ["Ta", 0.5742, 0.9432, 0.7324], ["O", 0.9015, 0.3108, 0.3831], ["Ta", 0.0381, 0.9325, 0.8461], ["Ta", 0.4659, 0.0403, 0.6035], ["O", 0.4198, 0.6315, 0.7912], ["N", 0.3597, 0.0303, 0.3494], ["N", 0.5276, 0.1235, 0.5347], ["O", 0.756, 0.0786, 0.5075], ["O", 0.4028, 0.8452, 0.7649], ["O", 0.4328, 0.4316, 0.7499], ["Ta", 0.8185, 0.2055, 0.6504], ["Ta", 0.5552, 0.4214, 0.7986], ["O", 0.7503, 0.851, 0.2744], ["O", 0.9276, 0.4183, 0.6668], ["Ta", 0.3016, 0.8436, 0.3375], ["O", 0.2112, 0.5345, 0.5988], ["O", 0.6711, 0.6184, 0.764], ["Ta", 0.9814, 0.6819, 0.3357], ["Ta", 0.8156, 0.8396, 0.3362], ["O", 0.2391, 0.2947, 0.6103], ["O", 0.5843, 0.0567, 0.4218], ["O", 0.7136, 0.5155, 0.4679], ["O", 0.3201, 0.3478, 0.4002], ["La", 0.596, 0.511, 0.3935], ["O", 0.3228, 0.7307, 0.5029], ["O", 0.021, 0.12, 0.7354], ["O", 0.9097, 0.2962, 0.5823], ["O", 0.3316, 0.8507, 0.5935], ["O", 0.175, 0.6833, 0.6739], ["O", 0.9089, 0.6169, 0.7228], ["O", 0.7012, 0.2364, 0.6958], ["O", 0.6469, 0.3894, 0.7433], ["O", 0.6657, 0.9235, 0.3538], ["O", 0.8611, 0.7696, 0.8301], ["O", 0.9051, 0.5168, 0.2929], ["O", 0.6693, 0.1582, 0.3316], ["N", 0.6617, 0.0823, 0.7817], ["O", 0.2338, 0.2126, 0.292], ["O", 0.3991, 0.6509, 0.6843], ["O", 0.7069, 0.7581, 0.3967], ["Ta", 0.3171, 0.7041, 0.6334], ["O", 0.1757, 0.4952, 0.8382], ["O", 0.1399, 0.6705, 0.7728], ["O", 0.4673, 0.6109, 0.3594], ["O", 0.6064, 0.6375, 0.5358], ["O", 0.1443, 0.747, 0.2953], ["O", 0.0618, 0.8777, 0.7758], ["O", 0.3842, 0.0829, 0.7673], ["O", 0.0597, 0.632, 0.4733], ["O", 0.6001, 0.6091, 0.666], ["Ta", 0.4526, 0.6736, 0.5139], ["O", 0.7522, 0.6111, 0.5939], ["O", 0.4672, 0.9253, 0.6704], ["Ta", 0.8697, 0.7361, 0.7594], ["Ta", 0.2342, 0.7816, 0.4529], ["Ta", 0.9511, 0.0209, 0.6792], ["O", 0.1318, 0.4511, 0.437], ["Ta", 0.7291, 0.2044, 0.539], ["La", 0.2391, 0.8973, 0.7187], ["Ta", 0.525, 0.7734, 0.3874], ["O", 0.1488, 0.4472, 0.7303], ["O", 0.3923, 0.2867, 0.8335], ["Ta", 0.8142, 0.3548, 0.332], ["La", 0.163, 0.1049, 0.3613], ["O", 0.9226, 0.0226, 0.356], ["Ta", 0.3846, 0.1492, 0.4977], ["O", 0.4846, 0.3389, 0.5305], ["O", 0.3218, 0.7691, 0.8704], ["O", 0.0018, 0.8633, 0.3289], ["O", 0.4405, 0.8508, 0.2995], ["O", 0.127, 0.7724, 0.3893], ["Ta", 0.6575, 0.4856, 0.5326], ["Ta", 0.976, 0.4605, 0.4406], ["O", 0.0237, 0.0816, 0.843], ["La", 0.8166, 0.0886, 0.4221], ["Ta", 0.2574, 0.1373, 0.619], ["Ta", 0.2804, 0.6649, 0.8123], ["Ta", 0.4035, 0.1239, 0.833], ["La", 0.0684, 0.2845, 0.7971], ["O", 0.4778, 0.227, 0.4349], ["O", 0.7736, 0.0474, 0.6892], ["Ta", 0.5058, 0.6186, 0.7318], ["O", 0.6345, 0.5325, 0.8553], ["O", 0.7984, 0.8811, 0.6197], ["O", 0.4859, 0.0347, 0.8696], ["O", 0.8459, 0.2681, 0.2706], ["O", 0.5541, 0.7776, 0.4599], ["Ta", 0.7156, 0.2644, 0.7685], ["O", 0.6059, 0.2812, 0.8245], ["O", 0.3609, 0.5026, 0.4904], ["O", 0.793, 0.6484, 0.3355], ["O", 0.9135, 0.5295, 0.3856], ["O", 0.8578, 0.8442, 0.7122], ["N", 0.1089, 0.0095, 0.6572], ["O", 0.9875, 0.1871, 0.639], ["H", 0.4167, 0.0351, 0.25], ["H", 0.271, 0.3038, 0.2799], ["H", 0.9148, 0.3329, 0.2485], ["H", 0.5119, 0.1435, 0.2125], ["H", 0.5681, 0.0472, 0.8535], ["H", 0.9299, 0.7771, 0.9214], ["H", 0.3837, 0.8684, 0.8727], ["H", 0.7067, 0.6266, 0.8522]]}, "definitions": "The barrier for holes is the channel's valence edge less the insulator's, and that for electrons is the insulator's conduction edge less the channel's. By our own rule, the glass's valence edge passes over one filled level for every 20 anions, which in oxides usually puts it 0.2 to 0.7 eV under the highest, and with nitrogen can put it further. Its conduction edge passes over up to as many empty levels that are spread over fewer than ten atoms.", "run_times": ["r²SCAN and HSE06 on the channel in our DFT code, 2 runs (3 to 12 atoms): 24 to 45 s each on 16 vCPUs (AMD EPYC, Intel Xeon).", "melt, quench and vibrations of the glass with PET-MAD, 6 runs (96 atoms): 2,032 to 2,554 s each on 4 vCPUs (AMD EPYC).", "r²SCAN relaxation of the glass in our DFT code, 6 runs (96 atoms): 201 to 747 s each on 16 vCPUs (AMD EPYC, Intel Xeon).", "levels of the glass in our DFT code, once with HSE06 and twice with dielectric-dependent PBE0, 6 runs (96 atoms): 239 to 379 s each on 16 vCPUs (AMD EPYC, Intel Xeon).", "melt and quench of the film with PET-MAD, 16 runs (127 atoms): 1,803 to 2,802 s each on 4 vCPUs (AMD EPYC).", "relaxation of the sheet on the film with PET-MAD and D3, 16 runs (163 atoms): 360 to 1,049 s each on 4 vCPUs (AMD EPYC).", "r²SCAN+rVV10 relaxation of the stack in our DFT code, 16 runs (163 atoms): 88 to 225 s each on 16 vCPUs (AMD EPYC, Intel Xeon)."]}